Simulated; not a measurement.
{"formula": "BaCu", "space_group": "P6_3/mmc", "property": "Bader charges", "method": {"name": "r²SCAN+rVV10, with Bader's analysis of the density", "program": "our DFT code", "known_error": "In our tests on over 100 crystals, our DFT code's and VASP's mean charges of an element differed by 0.01 e in the median, and by about 0.3 e at most, in perchlorates, where our DFT code's match a calculation with all the electrons."}, "notes": ["A Bader charge is not an oxidation state: in a salt it's usually smaller, and in an alloy it also counts how the atoms share the space.", "Our own script averages the atoms' charges, and gives any maximum of the density on a bond between two like atoms of a non-metal or metalloid to those atoms.", "Electrons between the atoms, as in an electride, count as an atom's unless the density has a maximum there."], "caution": "The crystal's structure or ground state is in some doubt; see the notes after the results.", "structure": {"cell": {"a": 4.425, "c": 16.42}, "sites": [["Ba", "4f", "1/3", "2/3", 0.6247], ["Cu", "2b", 0, 0, 0.25], ["Cu", "2c", "1/3", "2/3", 0.25]], "relaxed_in": "r²SCAN+rVV10", "starting_structure": "a calculated one from the Materials Project"}, "values": {"mean_charges_e": {"Ba": 0.74, "Cu": -0.74}, "mean_basin_volumes_Å3": {"Ba": 45.6, "Cu": 24.0}}, "ground_state": {"method": "r²SCAN+rVV10", "program": "our DFT code", "energy_above_hull_meV_per_atom": 0, "magnetic_order": "none"}, "notes_on_the_results": {"notes": ["The remaining notes are on the crystal's structure and ground state.", "Learned potentials relaxed some other structures of this formula and put them higher, and DFT didn't calculate them, so one may still be lower."]}, "run_times": {"this_property": ["Our DFT code, r²SCAN+rVV10 single point with Bader charges (8 atoms, 363 k-points): 15 s on 4 vCPUs (AMD EPYC)."]}}